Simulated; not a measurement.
{"formula": "Ba3SrAu4", "space_group": "Im-3m", "property": "orbital make-up of the electronic states", "method": {"name": "r²SCAN, with Löwdin's projections of the states", "program": "our DFT code", "known_error": "In our tests on 61 crystals, our DFT code and VASP agreed within 0.05 eV on a centre and 1 point on a share nine times in ten, but another choice of orbitals often changes a share by 10 to 60% of itself, and typically moves a centre by 0.1 eV, or by 0.3 for an early metal's d and 0.7 for a metal's p."}, "notes": ["Our DFT code projects the states on free atoms' orbitals, made orthogonal by Löwdin's method, and our own script averages over energy, so counts and shares are approximate.", "A shell's centre is the mean energy of the middle 80% of its filled states, over all its element's atoms, and its marks are the means around their 10% and 90% points. Its count includes its share of the bonds, so a formally empty shell has one too.", "Energies are from the Fermi level, and states are counted down to −12 eV, or −17 for Ba 5p. A shell may have gaps between its marks, so its centre is a mean and needn't be a level. Weight in a distant band can pull a mark far out, and the centre too.", "Densities of states are of both spins, and are converged to about 5%, except beside narrow peaks and in dips. Those at the Fermi level are averaged over about 0.1 eV, so beside a steep edge they take in its tail.", "The rest of the states lies in shells that aren't named, such as most elements' outer s, or in no orbital, as between the atoms. Most metals' empty p shells aren't projected on, so their neighbours' counts and shares take in part of that weight.", "The empty d shells of Ba and Sr are projected on for the shares, and not for the counts.", "The d shells of Ba and Sr are wide enough to take in part of the neighbours' states, so their weight at the Fermi level can be too high.", "These states are calculated without spin–orbit coupling, which would split Au 5d and Ba 5p."], "structure": {"cell": {"a": 7.894}, "sites": [["Ba", "6b", 0, 0.5, 0.5], ["Sr", "2a", 0, 0, 0], ["Au", "8c", 0.25, 0.25, 0.25]], "relaxed_in": "r²SCAN", "starting_structure": "a calculated one from the Alexandria database"}, "values": {"filled_shells": {"Ba 5p": {"electrons_per_atom": 6.0, "centre_eV": -14.28, "lower_mark_eV": -14.6, "upper_mark_eV": -13.9}, "Au 5d": {"electrons_per_atom": 9.9, "centre_eV": -4.58, "lower_mark_eV": -4.9, "upper_mark_eV": -4.2}}, "states_at_the_fermi_level_per_eV_per_atom": 0.76, "mean_states_per_eV_per_atom_in_ranges_from_the_fermi_level": {"−1.5 to 0 eV": 0.33, "−0.3 to 0 eV": 0.69, "0 to 0.3 eV": 0.83, "0 to 1.5 eV": 0.76}, "shares_at_the_fermi_level_percent": {"Ba 5d": 49, "Sr 4d": 15, "Au 5d": 3, "the rest": 32}, "states_at_the_fermi_level_per_eV_per_atom_of_its_element": {"Ba 5d": 0.99, "Sr 4d": 0.92, "Au 5d": 0.053}}, "ground_state": {"method": "r²SCAN", "program": "our DFT code", "energy_above_hull_meV_per_atom": 39, "magnetic_order": "none"}, "notes_on_the_results": {"notes": ["Within 1.5 eV of the Fermi level the density of states, per eV and atom and averaged over about 0.1 eV, is highest (1.47) at the upper end of that range. Within 1.5 eV of the Fermi level it is lowest (0.042) at the lower end of that range."]}, "run_times": {"this_property": ["Our DFT code, r²SCAN single point with density of states, 2 runs (8 atoms, 7×7×7 k-mesh, 12×12×12 k-mesh for the density of states): 32 to 33 s each on 4 vCPUs (AMD EPYC).", "Of these, the runs added for the analysis of the shells (methods run: r²SCAN) used 2.2 vCPU-minutes.", "Of these, the runs added for the analysis of the Fermi level (methods run: r²SCAN) used 2.1 vCPU-minutes.", "A calculation may also rest on runs that weren't added for it."]}}